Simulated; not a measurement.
{"formula": "YbPt2Si2", "space_group": "I4/mmm", "property": "orbital make-up of the electronic states", "method": {"name": "r²SCAN, with Löwdin's projections of the states", "program": "our DFT code", "known_error": "In our tests on 61 crystals, our DFT code and VASP agreed within 0.05 eV on a centre and 1 point on a share nine times in ten, but another choice of orbitals often changes a share by 10 to 60% of itself, and typically moves a centre by 0.1 eV, or by 0.3 for an early metal's d and 0.7 for a metal's p."}, "notes": ["Our DFT code projects the states on free atoms' orbitals, made orthogonal by Löwdin's method, and our own script averages over energy, so counts and shares are approximate.", "A shell's centre is the mean energy of the middle 80% of its filled states, over all its element's atoms, and its marks are the means around their 10% and 90% points. Its count includes its share of the bonds, so a formally empty shell has one too.", "Energies are from the Fermi level, and states are counted down to −12 eV, or −17 for Yb 5d and Si 3p. A shell may have gaps between its marks, so its centre is a mean and needn't be a level. Weight in a distant band can pull a mark far out, and the centre too.", "Densities of states are of both spins, and are converged to about 5%, except beside narrow peaks and in dips. Those at the Fermi level are averaged over about 0.1 eV, so beside a steep edge they take in its tail.", "The rest of the states lies in shells that aren't named, such as most elements' outer s, or in no orbital, as between the atoms. Most metals' empty p shells aren't projected on, so their neighbours' counts and shares take in part of that weight.", "The d shell of Yb is wide enough to take in part of the neighbours' states, so its weight in the filled states and at the Fermi level can be too high.", "These states are calculated without spin–orbit coupling, which would split Pt 5d and Yb 4f.", "The remaining notes are on the crystal's structure and ground state.", "A real form can lie above another if it is made at high pressure or temperature. DFT can also misrank two forms, as r²SCAN puts rutile above anatase, and hcp Co above bcc.", "r²SCAN binds trivalent Yb too weakly, by about 0.6 eV for each Yb atom beyond its usual error, and divalent YbCl₂ by 0.4, in our tests against measurement. It also puts Yb's filled 4f levels too high, which narrows the gap of a compound of divalent Yb or closes it."], "caution": "The crystal's structure or ground state is in some doubt; see the notes after the results.", "values": {"filled_shells": {"Yb 5d": {"electrons_per_atom": 2.0, "centre_eV": -4.38, "lower_mark_eV": -10.2, "upper_mark_eV": -0.4}, "Yb 4f": {"electrons_per_atom": 13.7, "centre_eV": -0.36, "lower_mark_eV": -0.5, "upper_mark_eV": -0.3}, "Pt 5d": {"electrons_per_atom": 9.0, "centre_eV": -4.39, "lower_mark_eV": -6.6, "upper_mark_eV": -2.0}, "Si 3p": {"electrons_per_atom": 2.9, "centre_eV": -4.45, "lower_mark_eV": -7.6, "upper_mark_eV": -0.9}}, "states_at_the_fermi_level_per_eV_per_atom": 0.79, "mean_states_per_eV_per_atom_in_ranges_from_the_fermi_level": {"−1.5 to 0 eV": 2.24, "−0.3 to 0 eV": 2.0, "0 to 0.3 eV": 0.56, "0 to 1.5 eV": 0.37}, "shares_at_the_fermi_level_percent": {"Yb 4f": 29, "Pt 5d": 26, "Si 3p": 22, "Yb 5d": 15, "the rest": 8}, "states_at_the_fermi_level_per_eV_per_atom_of_its_element": {"Yb 5d": 0.59, "Yb 4f": 1.15, "Pt 5d": 0.52, "Si 3p": 0.42}}, "structure": {"cell": {"a": 4.171, "c": 9.821}, "sites": [["Yb", "2a", 0, 0, 0], ["Pt", "4d", 0, 0.5, 0.25], ["Si", "4e", 0, 0, 0.3802]], "relaxed_in": "r²SCAN", "starting_structure": "a calculated one from the Materials Project"}, "ground_state": {"method": "r²SCAN", "program": "our DFT code", "energy_above_hull_meV_per_atom": 60, "magnetic_order": "none"}, "notes_on_the_results": {"notes": ["Within 1.5 eV of the Fermi level the density of states, per eV and atom and averaged over about 0.1 eV, is highest (11.78) at −0.35 eV. It stays above half of that from −0.47 to −0.28 eV. Within 1.5 eV of the Fermi level it is lowest (0.27) at +0.90 eV.", "The remaining notes are on the crystal's structure and ground state.", "The crystal lies 60 meV per atom above another structure of this formula, one built by analogy with a form of ErPt₂Si₂, in space group P4/nmm.", "Spin–orbit coupling takes the ground state's density of states at the Fermi level from 0.79 to 1.20 per eV per atom. So large a change may come from a sharp peak, and is then unreliable."]}, "run_times": {"this_property": ["Our DFT code, r²SCAN single point with density of states (5 atoms, 9×9×9 k-mesh, 17×17×17 k-mesh for the density of states): 29 s on 4 vCPUs (AMD EPYC)."]}}